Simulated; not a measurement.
{"series": "A free film of polar orthorhombic (Pca2₁) Hf0.5Zr0.5O2 with (001) faces, 2 layers of cations thick, bare", "what_changes": "the strain", "about": "These values are gathered from the members' own records, and the series may have further members that aren't given here. A pair of members is compared in the methods that have both. The methods disagree on it if two put it in opposite orders, each by more than any stated margin, and it's otherwise too close to tell if one is within that margin. Signs are counted likewise. A percentage is null where the mean size is within the margin. Agreement between methods doesn't show that they're right.", "quantities": [{"quantity": "the film's energy over the compound's usual crystal, in meV per cation", "methods_and_checks": ["Single points, in VASP unless another code is named, on r²SCAN+rVV10 structures that the learned potential PET-MAD searched, at 0 K with static nuclei. One-shot HSE06 is HSE06's energy and levels on r²SCAN+rVV10's orbitals, without self-consistency. r²SCAN+rVV10's bare surface energies, as means over Wulff shapes, against 17 measured on oxides, nearly all by calorimetry on powders: 28% off on average (our mark is 25%), and 7 are too large in size; the changes between them are 79% off (mark 50%), and 37 of 49 go the right way. This missed our marks. The measurements disagree too: monoclinic ZrO2 has 3.45 J/m² by its heat of solution (Radha et al., 2009), and 1.93 by that of adsorbing water (Drazin and Castro, 2015). r²SCAN+rVV10's shifts of the outer atoms, against 18 from diffraction on TiO2, Al2O3, MgO and ZnO: 64% off on average (our mark is 40%), and 12 are too large in size; 16 of 18 have the right sign. This missed our marks. A search with twice the effort, from another seed, found a lower form, by over 0.02 J/m², in 0 of 40 bare films that keep their phase. The largest gain was 0.00 J/m², or 0% of their mean surface energy. The records give the forms so found, but a film with no such start may have missed as much."], "members": [{"member": "at its crystal's own lattice", "note": "It has left its phase, as it was cut.", "r²SCAN+rVV10": 1386.5, "r²SCAN": 1194.1, "PBEsol": 1146.3, "LDA": 1366.8, "one-shot HSE06": 1064.6, "HSE06": 1063.0}, {"member": "with its lattice free", "note": "It has left its phase, as it was cut. DFT relaxed no start in that phase.", "r²SCAN+rVV10": 888.0, "r²SCAN": 712.9, "PBEsol": 668.0, "LDA": 857.3, "one-shot HSE06": 592.1, "HSE06": 593.1}], "agreement": {"margin": 8.0, "all methods": {"on_each_member's_sign": {"agree": 2, "disagree": 0}, "on_each_pair's_order": {"agree": 1, "disagree": 0}}, "r²SCAN against r²SCAN+rVV10": {"on_each_member's_sign": {"agree": 2, "disagree": 0}, "on_each_pair's_order": {"agree": 1, "disagree": 0}, "mean_difference": -184.0, "mean_absolute_difference_as_percent_of_the_mean_size": 16.2, "mean_absolute_difference_in_changes_between_members_as_percent_of_their_mean_size": 3.5}, "PBEsol against r²SCAN+rVV10": {"on_each_member's_sign": {"agree": 2, "disagree": 0}, "on_each_pair's_order": {"agree": 1, "disagree": 0}, "mean_difference": -230.0, "mean_absolute_difference_as_percent_of_the_mean_size": 20.2, "mean_absolute_difference_in_changes_between_members_as_percent_of_their_mean_size": 4.1}, "LDA against r²SCAN+rVV10": {"on_each_member's_sign": {"agree": 2, "disagree": 0}, "on_each_pair's_order": {"agree": 1, "disagree": 0}, "mean_difference": -25.2, "mean_absolute_difference_as_percent_of_the_mean_size": 2.2, "mean_absolute_difference_in_changes_between_members_as_percent_of_their_mean_size": 2.2}, "one-shot HSE06 against r²SCAN+rVV10": {"on_each_member's_sign": {"agree": 2, "disagree": 0}, "on_each_pair's_order": {"agree": 1, "disagree": 0}, "mean_difference": -309.0, "mean_absolute_difference_as_percent_of_the_mean_size": 27.2, "mean_absolute_difference_in_changes_between_members_as_percent_of_their_mean_size": 5.2}, "HSE06 against r²SCAN+rVV10": {"on_each_member's_sign": {"agree": 2, "disagree": 0}, "on_each_pair's_order": {"agree": 1, "disagree": 0}, "mean_difference": -309.0, "mean_absolute_difference_as_percent_of_the_mean_size": 27.2, "mean_absolute_difference_in_changes_between_members_as_percent_of_their_mean_size": 5.7}}}, {"quantity": "the film's gap, in eV", "methods_and_checks": ["Single points, in VASP unless another code is named, on r²SCAN+rVV10 structures that the learned potential PET-MAD searched, at 0 K with static nuclei. One-shot HSE06 is HSE06's energy and levels on r²SCAN+rVV10's orbitals, without self-consistency. The crystals' ionisation energies in HSE06, one-shot or self-consistent, against 9 from photoemission on oxides and GaN: 7% off on average (our mark is 10%), and 3 are too large in size; the changes between them are 71% off (mark 50%), and 24 of 27 go the right way. This missed our marks. A search with twice the effort, from another seed, found a lower form, by over 0.02 J/m², in 0 of 40 bare films that keep their phase. The largest gain was 0.00 J/m², or 0% of their mean surface energy. The records give the forms so found, but a film with no such start may have missed as much. One-shot gaps are wider than self-consistent ones by 10% in TiO2, 32% in CeO2, and within 5% of them in our other compounds that had both."], "members": [{"member": "at its crystal's own lattice", "note": "It has left its phase, as it was cut.", "r²SCAN+rVV10": 4.59, "one-shot HSE06": 5.82, "HSE06": 5.71}, {"member": "with its lattice free", "note": "It has left its phase, as it was cut. DFT relaxed no start in that phase.", "r²SCAN+rVV10": 5.31, "one-shot HSE06": 6.58, "HSE06": 6.47}], "agreement": {"margin": 0.05, "all methods": {"on_each_member's_sign": {"agree": 2, "disagree": 0}, "on_each_pair's_order": {"agree": 1, "disagree": 0}}, "one-shot HSE06 against r²SCAN+rVV10": {"on_each_member's_sign": {"agree": 2, "disagree": 0}, "on_each_pair's_order": {"agree": 1, "disagree": 0}, "mean_difference": 1.25, "mean_absolute_difference_as_percent_of_the_mean_size": 25.3, "mean_absolute_difference_in_changes_between_members_as_percent_of_their_mean_size": 5.6}, "HSE06 against r²SCAN+rVV10": {"on_each_member's_sign": {"agree": 2, "disagree": 0}, "on_each_pair's_order": {"agree": 1, "disagree": 0}, "mean_difference": 1.14, "mean_absolute_difference_as_percent_of_the_mean_size": 23.0, "mean_absolute_difference_in_changes_between_members_as_percent_of_their_mean_size": 5.6}}}, {"quantity": "the vacuum's level beside the polarisation's negative face, over that beside its positive one, in eV", "methods_and_checks": ["Single points, in VASP unless another code is named, on r²SCAN+rVV10 structures that the learned potential PET-MAD searched, at 0 K with static nuclei. One-shot HSE06 is HSE06's energy and levels on r²SCAN+rVV10's orbitals, without self-consistency. It hasn't been checked against measurements. A search with twice the effort, from another seed, found a lower form, by over 0.02 J/m², in 0 of 40 bare films that keep their phase. The largest gain was 0.00 J/m², or 0% of their mean surface energy. The records give the forms so found, but a film with no such start may have missed as much."], "members": [{"member": "at its crystal's own lattice", "note": "It has left its phase, as it was cut.", "r²SCAN+rVV10": 0.0, "r²SCAN": 0.0, "PBEsol": 0.0, "LDA": 0.0}, {"member": "with its lattice free", "note": "It has left its phase, as it was cut. DFT relaxed no start in that phase.", "r²SCAN+rVV10": 0.0, "r²SCAN": 0.0, "PBEsol": 0.0, "LDA": 0.0}], "agreement": {"margin": 0.05, "all methods": {"on_each_member's_sign": {"agree": 0, "disagree": 0, "too_close_to_tell": 2}, "on_each_pair's_order": {"agree": 0, "disagree": 0, "too_close_to_tell": 1}}, "r²SCAN against r²SCAN+rVV10": {"on_each_member's_sign": {"agree": 0, "disagree": 0, "too_close_to_tell": 2}, "on_each_pair's_order": {"agree": 0, "disagree": 0, "too_close_to_tell": 1}, "mean_difference": 0.0, "mean_absolute_difference_as_percent_of_the_mean_size": null, "mean_absolute_difference_in_changes_between_members_as_percent_of_their_mean_size": null}, "PBEsol against r²SCAN+rVV10": {"on_each_member's_sign": {"agree": 0, "disagree": 0, "too_close_to_tell": 2}, "on_each_pair's_order": {"agree": 0, "disagree": 0, "too_close_to_tell": 1}, "mean_difference": 0.0, "mean_absolute_difference_as_percent_of_the_mean_size": null, "mean_absolute_difference_in_changes_between_members_as_percent_of_their_mean_size": null}, "LDA against r²SCAN+rVV10": {"on_each_member's_sign": {"agree": 0, "disagree": 0, "too_close_to_tell": 2}, "on_each_pair's_order": {"agree": 0, "disagree": 0, "too_close_to_tell": 1}, "mean_difference": 0.0, "mean_absolute_difference_as_percent_of_the_mean_size": null, "mean_absolute_difference_in_changes_between_members_as_percent_of_their_mean_size": null}}}]}